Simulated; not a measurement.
{"formula": "TlDyP2Se6", "space_group": "P2_1", "property": "electric field gradients and quadrupole couplings", "method": {"name": "r²SCAN+rVV10", "program": "our DFT code", "known_error": "In our tests on 74 crystals, 83 quadrupole couplings of various elements lay typically 10% from the measured ones, and within 25% four times in five, though small ones can be far off."}, "notes": ["The gradients are for atoms at rest. Vzz is the tensor's principal value of largest size. A site's number counts its element's sites in the structure's order.", "Spin–orbit coupling is left out, which can move the gradients at and beside Tl. In our tests it moved some heavy elements' by next to nothing, and Bi's in Bi₂Se₃ by over half.", "We haven't compared a gradient at Tl with measurement, so the known error doesn't cover it.", "The remaining notes are on the crystal's structure and ground state.", "Dy is calculated as trivalent, with its 4f electrons held in the core, so their moment and levels are left out. Its PAW file is pslibrary's, regenerated with an added f projector that was set by agreement with VASP.", "The gap in r²SCAN+rVV10 is typically 20 to 30% too narrow, by our tests.", "The ground state's values with spin–orbit coupling are our DFT code's without it, plus the changes that VASP finds in r²SCAN, since our DFT code can't add it with our PAW files that hold 4f electrons in the core."], "caution": "Some of these results are doubtful; see the notes after them.", "structure": {"cell": {"a": 6.751, "b": 7.52, "c": 10.17, "beta": 90.84}, "sites": [["Tl", "2a", 0.1813, 0, 0.4913], ["Dy", "2a", 0.2858, 0.7771, 0.9981], ["P", "2a", 0.1864, 0.2862, 0.8228], ["P", "2a", 0.3131, 0.5065, 0.7017], ["Se", "2a", 0.0924, 0.691, 0.2596], ["Se", "2a", 0.1001, 0.7187, 0.7303], ["Se", "2a", 0.1275, 0.412, 0.0161], ["Se", "2a", 0.3525, 0.411, 0.5063], ["Se", "2a", 0.4253, 0.0852, 0.8287], ["Se", "2a", 0.4266, 0.0871, 0.1737]], "relaxed_in": "r²SCAN+rVV10", "starting_structure": "a calculated one from the Materials Project"}, "values": {"sites": {"Tl": {"Vzz_1e21_V_per_m2": 4.9, "asymmetry": 0.2}, "Dy": {"Vzz_1e21_V_per_m2": null}, "P1": {"Vzz_1e21_V_per_m2": -1.54, "asymmetry": 0.91, "Vzz_axis": "at 45° to its shortest bond (to Se)"}, "P2": {"Vzz_1e21_V_per_m2": 1.55, "asymmetry": 0.91, "Vzz_axis": "at 81° to its shortest bond (to Se)"}, "Se1": {"Vzz_1e21_V_per_m2": 44.3, "asymmetry": 0.23}, "Se2": {"Vzz_1e21_V_per_m2": 43.1, "asymmetry": 0.19}, "Se3": {"Vzz_1e21_V_per_m2": 43.4, "asymmetry": 0.25}, "Se4": {"Vzz_1e21_V_per_m2": 44.8, "asymmetry": 0.21}, "Se5": {"Vzz_1e21_V_per_m2": 42.6, "asymmetry": 0.16}, "Se6": {"Vzz_1e21_V_per_m2": 41.9, "asymmetry": 0.01}}}, "ground_state": {"method": "r²SCAN+rVV10", "program": "our DFT code", "energy_above_hull_meV_per_atom": 0, "magnetic_order_without_4f_moments": "none"}, "notes_on_the_results": {"notes": ["In 10²¹ V/m², Vzz comes out as +5.21 (asymmetry 0.94) at Dy. That isn't given as a value, since the 4f electrons are frozen as a round shell, which leaves out their own gradient.", "By Löwdin's projections, P1's p orbital along the axis of Vzz holds 1.04 electrons, and the two across it 0.99 each on average; P2's p orbital along the axis of Vzz holds 1.01 electrons, and the two across it 1.01 each on average. These counts move charge from anions to cations, so they compare only between sites with like neighbours, and to about 0.03 electron. In our tests an imbalance of under 0.2 electron followed the gradient poorly.", "Where the asymmetry is near 1, Vzz's sign and axis say little."]}, "run_times": {"this_property": ["Our DFT code, r²SCAN+rVV10 single point with electric field gradients (20 atoms, 72 k-points): 32 s on 16 vCPUs (AMD EPYC).", "Our DFT code, r²SCAN+rVV10 single point (20 atoms, 72 k-points): 37 s on 16 vCPUs (AMD EPYC).", "Together these used 18 vCPU-minutes."]}}